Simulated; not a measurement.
{"formula": "SnMo(PO4)2", "space_group": "C2/m", "property": "relaxed structure and formation energy", "method": {"name": "r²SCAN+U (U = 2.7 eV on Mo)", "program": "dft", "known_error": "On oxides and halides with a U in our tests, it missed measured formation enthalpies by 0.03 eV per atom and volumes by 1% on average. Its competing phases and elements may have used any of our builds. Put on one zero, their energies agreed within 0.13 meV per atom in nine of ten, but about one magnetic run in fifty ended in another state."}, "notes": ["The values with spin–orbit coupling rest on a further run, with no atom moved and the spins started along c. All the others leave it out.", "The hull is built from a list of measured and predicted phases of these elements, in the same method. Most of those were relaxed by a learned potential and then loosely by DFT, which in a few left the potential's cell as it was.", "The energies of the metals with a U, and of O₂, F₂ and Cl₂, each have a shift that is fitted to measured formation enthalpies.", "A label such as O1 counts that element's sites, in the structure's order.", "Through its 6 O, Sn shares edges with 2 Mo, and corners with 6 P. Through its 6 O, Mo shares edges with 2 Sn, and corners with 6 P. Through its 4 O, P shares corners with 3 Sn and 3 Mo.", "Our list of phases has no other structure of this formula, so none was compared.", "Its gap is called direct or indirect in the zone of the magnetic cell, which is twice as large as the crystal's primitive cell and folds its bands.", "The gap in r²SCAN+U may be too narrow, but a U on Mo or W can also open a gap in a crystal that is really a metal.", "r²SCAN+U can choose the wrong magnetic order, or give one to a crystal that really has none."], "caution": "Some of these results are doubtful; see the notes after them.", "values": {"formation_energy_eV_per_atom": -2.194, "energy_above_hull_meV_per_atom": 92, "band_gap_eV": 1.47, "gap_is_direct": false, "least_direct_gap_eV": 1.48, "density_g_per_cm3": 4.21, "volume_Å3_per_atom": 13.29, "magnetic_order": "antiferromagnetic", "kind_of_order_is_decided_in_this_method": true, "net_moment_μB_per_formula_unit": 0.0, "formation_energy_with_spin_orbit_eV_per_atom": -2.19, "band_gap_with_spin_orbit_eV": 1.47, "dimensions_of_bonding": 3, "is_polar": false, "nearest_neighbours_Å": {"P–O": 1.5, "Mo–O": 1.96, "Sn–O": 2.48}, "neighbours": {"Sn": "6 O (2 at 2.48 and 4 at 2.62 Å)", "Mo": "6 O (2 at 1.96 and 4 at 2.06 Å) [MoO₆ octahedron, angles 85 to 95°]", "P": "4 O (1 at 1.50, 1 at 1.55 and 2 at 1.56 Å)", "O1": "1 P at 1.55 Å and 1 Mo at 1.96 Å (P–O–Mo 141°)", "O2": "1 P at 1.50 Å and 1 Sn at 2.48 Å (P–O–Sn 133°)", "O3": "1 P at 1.56 Å, 1 Mo at 2.06 Å (P–O–Mo 134°) and 1 Sn at 2.62 Å"}, "shortest_distances_of_other_pairs_Å": {"Sn–Mo": 3.72}, "lowest_mixture_of_other_formulas": [{"formula": "MoPO4", "space_group": "Cmcm", "share_of_atoms": 0.5, "formation_energy_eV_per_atom": -2.339, "structure_is_by_analogy": true}, {"formula": "SnPO4", "space_group": "P2_1/c", "share_of_atoms": 0.5, "formation_energy_eV_per_atom": -2.233, "structure_is_by_analogy": true}], "energy_above_that_mixture_meV_per_atom": 92}, "structure": {"cell": {"a": 8.051, "b": 5.332, "c": 7.435, "beta": 92.46}, "sites": [["Sn", "2a", 0, 0, 0], ["Mo", "2c", 0, 0, 0.5], ["P", "4i", 0.3646, 0, 0.7215], ["O", "4i", 0.2396, 0, 0.5574], ["O", "4i", 0.2905, 0, 0.9039], ["O", "8j", 0.0264, 0.2616, 0.2984]], "relaxed_in": "r²SCAN+U (U = 2.7 eV on Mo)", "before_relaxation": {"source": "a calculated one from the Alexandria database", "space_group": "C2/m", "cell": {"a": 8.239, "b": 5.382, "c": 7.547, "beta": 91.48}, "sites": [["Sn", "2a", 0, 0, 0], ["Mo", "2c", 0, 0, 0.5], ["P", "4i", 0.3589, 0, 0.7225], ["O", "4i", 0.2365, 0, 0.5615], ["O", "4i", 0.2854, 0, 0.9047], ["O", "8j", 0.0332, 0.2618, 0.2981]]}}, "notes_on_the_results": {"notes": ["A learned potential took the relaxation's first steps, and DFT finished it. Its relaxation looked for no distortion of lower symmetry, except any that an order of spins or orbitals brings. A separate calculation of its harmonic phonons, in the same method, gave an imaginary mode. That may mean that the crystal would distort at 0 K, but in a metal or a magnet it can also be only an error of that calculation. These values are for the structure as given.", "The formation energy is relative to grey Sn, Mo's fitted energy, black P (measured enthalpies usually start from red P or else from white P, which lies higher) and O₂'s fitted energy.", "Occupations of the d shells' natural orbitals, out of 1 for each spin, with U = 2.7 eV on Mo: Mo, majority 0.98, 0.97, 0.34, 0.31, 0.27 and minority 0.31, 0.29, 0.19, 0.15, 0.12.", "The electrons with a U may settle in several states, and this is the lowest that a search found in this cell."]}, "run_times": {"relaxation_and_ground_state": ["The learned potential PET-MAD, first guess at the structure, which DFT may not use (12 atoms): 10 s on 4 vCPUs (AMD EPYC).", "r²SCAN+U single point, 12 runs: from 8 s (12 atoms, 63 k-points, light settings) to 19 s (24 atoms, 16 k-points, spin-polarised, light settings) on 4 vCPUs (AMD EPYC), summing to 2.8 min.", "r²SCAN+U single point, 5 runs (spin-polarised): from 11 s (24 atoms, 36 k-points, light settings) to 31 s (24 atoms, 128 k-points) on 16 vCPUs (AMD EPYC), summing to 79 s.", "r²SCAN+U search for the lowest filling of the orbitals, 2 runs (spin-polarised, light settings): 20 s (24 atoms, 12 k-points) and 53 s (12 atoms, 18 k-points) on 4 vCPUs (AMD EPYC).", "r²SCAN+U relaxation (12 atoms, 63 k-points, spin-polarised, 9 steps): 14 s on 16 vCPUs (AMD EPYC).", "r²SCAN+U single point with band energies, 3 runs (24 atoms, spin-polarised): from 12 s (24 k-points, bands at 13 k-points) to 57 s (128 k-points, bands at 146 k-points) on 16 vCPUs (AMD EPYC), summing to 1.7 min.", "r²SCAN+U+SOC single point with band energies (24 atoms, 24 k-points, bands at 13 k-points): 2.0 min on 16 vCPUs (AMD EPYC).", "Together these used 1.7 vCPU-hours."]}}